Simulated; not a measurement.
{"formula": "BaP3NO11", "space_group": "P2_1/c", "property": "band gap", "method": {"name": "HSE06, without phonons or spin–orbit coupling, but for the values that name the coupling", "program": "dft", "known_error": "In our tests on crystals other than halides to which it gave 4 to 6 eV, HSE06 missed 14 measured band gaps by 0.4 eV on average, nearly always too narrow, and 28 edges of absorption by as much, either way."}, "notes": ["Coordinates of k are in the reciprocal axes of the conventional cell."], "caution": "The crystal's structure or ground state is in some doubt; see the notes after the results.", "values": {"band_gap_eV": 5.0, "gap_type": "indirect, but nearly direct", "valence_top_at": "zone-boundary point k = (0.5, 0, 0)", "conduction_bottom_at": "Γ", "least_direct_gap_eV": 5.01, "least_direct_gap_at": "Γ", "band_gap_with_spin_orbit_eV": 5.0}, "structure": {"cell": {"a": 7.173, "b": 12.666, "c": 12.541, "beta": 113.88}, "sites": [["Ba", "4e", 0.1312, 0.0568, 0.369], ["P", "4e", 0.1534, 0.6722, 0.6643], ["P", "4e", 0.0838, 0.6395, 0.4247], ["P", "4e", 0.3082, 0.6723, 0.0575], ["N", "4e", 0.3015, 0.2727, 0.603], ["O", "4e", 0.0338, 0.2366, 0.8654], ["O", "4e", 0.1514, 0.1531, 0.1483], ["O", "4e", 0.1237, 0.5984, 0.5503], ["O", "4e", 0.168, 0.5826, 0.0498], ["O", "4e", 0.2365, 0.6031, 0.7672], ["O", "4e", 0.1567, 0.5687, 0.3569], ["O", "4e", 0.2693, 0.1826, 0.6079], ["O", "4e", 0.1841, 0.7478, 0.9455], ["O", "4e", 0.3351, 0.7506, 0.1635], ["O", "4e", 0.4134, 0.1724, 0.0838], ["O", "4e", 0.4896, 0.1476, 0.4408]], "relaxed_in": "r²SCAN", "starting_structure": "a calculated one from the Materials Project"}, "ground_state": {"method": "r²SCAN", "program": "dft", "energy_above_hull_meV_per_atom": 41, "band_gap_eV": 3.62, "magnetic_order": "none"}, "notes_on_the_results": {"notes": ["Spin–orbit coupling doesn't change the gap in r²SCAN on this structure, and so is taken not to change HSE06's.", "The remaining notes are on the crystal's structure and ground state.", "The crystal's relaxation moved far from the starting structure."]}, "run_times": {"this_property": ["HSE06 single point with band energies (64 atoms, 6 k-points, bands at 7 k-points): 60 s on 32 vCPUs (Intel Xeon).", "r²SCAN+SOC single point with band energies (64 atoms, 12 k-points, with a search for the band edges over many further k-points): 95 s on 16 vCPUs (Intel Xeon).", "Together these used 57 vCPU-minutes.", "Of these, the runs added for a study of the band edges with spin–orbit coupling (methods run: r²SCAN+SOC) used 25 vCPU-minutes.", "A calculation may also rest on runs that weren't added for it."]}}